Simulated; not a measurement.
{"formula": "Mg2ZnSe2S", "space_group": "Cmc2_1", "property": "point defect", "of": {"defect": "Se vacancy"}, "method": {"name": "DD-RSH-CAM supercell at one k-point, with the atoms held where r²SCAN left them after a search in PBEsol, and corrected for its size", "program": "VASP 6.6.1, with our DFT code for the band gap and the permittivities, and pydefect 0.10.1 for the correction", "known_error": "Seven anion vacancies' levels were 0.2 eV from measured ones on average."}, "notes": ["Charges from +2 to −2 were calculated, in a supercell of 48 atoms whose images lie 9.6 Å apart. There, at one mean-value k-point, away from Γ, VASP relaxed 14 defect structures with PBEsol, and then, with r²SCAN, the best at each charge that the defect held. A relaxation stops, often at its first step in the second functional, once it is predicted to gain under 4 meV more in the first or 8 meV in the second, and that gain is counted. One that runs out of steps may have up to 50 meV left. The size correction (after Kumagai and Oba) uses a static permittivity of 7.2 to 7.8 by axis.", "Only the nearest neighbours are listed, so longer bonds may be left out.", "The remaining notes are on the crystal's structure and ground state.", "The gap in r²SCAN is typically 20 to 30% too narrow, by our tests."], "values": {"host_band_gap_eV": 4.39, "stable_charges": [2, 0, -1], "transition_levels": [{"charges": "+2/0", "above_valence_band_eV": 2.61, "below_conduction_band_eV": 1.78}, {"charges": "0/-1", "above_valence_band_eV": 4.14, "below_conduction_band_eV": 0.26}]}, "structure": {"cell": {"a": 12.335, "b": 7.063, "c": 6.575}, "sites": [["Mg", "8b", 0.1598, 0.1744, 0], ["Zn", "4a", 0, 0.3483, 0.4813], ["Se", "8b", 0.1596, 0.1752, 0.6086], ["S", "4a", 0, 0.3472, 0.1233]], "relaxed_in": "r²SCAN", "starting_structure": "a calculated one from the Alexandria database"}, "ground_state": {"method": "r²SCAN", "program": "our DFT code", "energy_above_hull_meV_per_atom": 30, "magnetic_order": "none"}, "notes_on_the_results": {"notes": ["VASP then ran DD-RSH-CAM on five of the defect's structures and on the perfect cell, with the atoms held. Those are the states that were stable in r²SCAN or might become so, and the hybrid hasn't tested any other charge. The valence-band top is the perfect cell's highest level, moved by r²SCAN's step from its k-point to the true top, and the gap of 4.4 eV is DD-RSH-CAM's by our DFT code. DD-RSH-CAM's share of exact exchange falls from 100% at short range to 22% at long range, which is the inverse of the crystal's electronic permittivity, and is half way between at 0.4 Å.", "As the Fermi level rises through the gap, the defect's charge goes from +2 to 0, then −1. (+2/0) lies 2.61 eV above the valence-band top and 1.78 eV below the conduction-band bottom. It takes more than one electron at once (negative U), and there the charge +1 lies 0.20 eV higher. (0/−1) lies 4.14 eV above the valence-band top and 0.26 eV below the conduction-band bottom.", "Counting from the valence-band top, the study from r²SCAN's energies, in HSE06's gap of 3.5 eV, has (+2/0) at 1.99 eV; (0/−1) at 3.46 eV. That puts (+2/0) 1.54 eV and (0/−1) 0.08 eV below HSE06's conduction-band bottom.", "At a charge of +2, one Mg atom nearby moves 1.0 Å away from the site, and then has 1 S at 2.41 Å and 3 Se at 2.51 to 2.86 Å, while 2 other Mg atoms move 0.6 to 0.7 Å away from the site. At a charge of 0, its nearest Zn (at first 2.46 Å away) moves about 0.65 Å inwards, and its 3 nearest Mg (at first 2.57 Å away) move by 0.1 to 0.4 Å inwards. At a charge of −1, with one unpaired electron and 41% of the atoms' spin on one Zn and one Mg, its nearest Zn (at first 2.46 Å away) moves about 0.75 Å inwards, and its 3 nearest Mg (at first 2.57 Å away) move about 0.35 Å inwards."]}, "run_times": {"this_property": ["Our DFT code, r²SCAN DFPT permittivity and Born charges with their ground state (12 atoms, 36 k-points, further k-points of its own for the field's response): 16 s on 16 vCPUs (AMD EPYC).", "Our DFT code, RPA@r²SCAN dielectric matrix at one q-point with its ground state (12 atoms, 4 k-points, 1,195 empty bands, 150 eV screening cutoff): 40 s on 16 vCPUs (AMD EPYC).", "Our DFT code, DD-RSH-CAM single point (12 atoms, 3×3×3 k-mesh): 55 s on 16 vCPUs (AMD EPYC).", "Our DFT code, r²SCAN single point (12 atoms, 36 k-points): 10 s on 4 vCPUs (AMD EPYC).", "Our DFT code, HSE06 single point (12 atoms, 3×3×3 k-mesh): 38 s on 16 vCPUs (AMD EPYC).", "Our DFT code, r²SCAN single point with band energies (12 atoms, 64 k-points, bands at 4 k-points): 14 s on 4 vCPUs (AMD EPYC).", "Our DFT code, r²SCAN DFPT Γ-point phonons, permittivity and Born charges with their ground state (12 atoms, 36 k-points, further k-points of its own for the field's response): 40 s on 16 vCPUs (AMD EPYC).", "pydefect, finite-size charge corrections, 18 runs: 1 to 3 s each on 4 vCPUs, summing to 36 s.", "Its runs, timed or not, include those on the perfect crystal, and the semilocal search for the defect's structures."]}}